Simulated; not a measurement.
{"title": "Further dissociation, on bare β-Si₃N₄(0001): first ZnEt₂ dissociates at its bond to Et; and in this step the fragment gives Et to the face", "sort": "further dissociation", "process": "Steps of this sort occur in chemical vapour and atomic layer deposition. These molecules and this surface are one of many combinations that were calculated for comparison, and need not be a working process.", "equation": "ZnEt* → Zn* + Et*", "notation": "A star marks what is bound to the surface. Et is ethyl.", "surface": "bare β-Si₃N₄(0001), carrying the product of ZnEt₂ → ZnEt* + Et*. Its Zn atom is bonded to three N and one Si of the face's own", "molecules": ["ZnEt₂, diethylzinc (DEZ)"], "series": [{"series": "on several surfaces: first ZnEt₂ dissociates at its bond to Et; and in this step the fragment gives Et to the face", "what_changes": "the surface", "here": "bare β-Si₃N₄(0001)"}, {"series": "on bare β-Si₃N₄(0001): ZnEt₂ loses one Et after another, the first as it arrives from the gas", "what_changes": "the number of ligands already lost", "here": 1}], "method": {"slab": "The slab was cut from the bulk crystal, with five atomic planes. Its lowest layers are held at the bulk's places, and their cut bonds are capped with H. Its top was annealed with the learned potential PET-MAD-S 1.6, and r²SCAN+rVV10 then chose among several forms. The cell has r²SCAN+rVV10's own lattice constants. This is the cleaved face, whose threefold Si and twofold N atoms have states in the gap. The crystal's own narrow channels run straight through the slab, to its held back. For this record DFT relaxed all but the 60 held atoms of the slab's 138 (ZnSi₄₅C₄H₂₈N₆₀), in a periodic cell of 13.16 by 13.16 Å at 120° (1.50 nm²) that is 22.5 Å high. Any DFT that went into making the slab beforehand, as for its lattice constants, was done in our DFT code, another plane-wave PAW code.", "dft": "Plane-wave PAW DFT in VASP 6.6.1, with a cutoff of 500 eV, the Γ point alone, Gaussian smearing of 0.01 eV and a dipole correction. The PAW datasets are VASP's C_GW_new, H_GW, N_GW_new, Si and Zn_GW, whose projectors are applied in real space on slabs. Structures were converged on r²SCAN+rVV10's own forces, to 0.03 eV/Å unless a doubt says otherwise, by our optimiser, in which a learned potential only chooses the next point. Each energy is then a single point from a fresh start, with its total moment held at a whole number. Where a closed shell on a slab had orbitals that polarise easily, or a narrow gap, a start with opposed moments was tried too, and a triplet if that won, if the gap was narrow or, in r²SCAN+rVV10, if one atom had filled and empty levels close together. A molecule with a small gap was tried at other total moments. Other methods began from r²SCAN+rVV10's moments, and on a slab kept an open shell's total. The lowest state is given, and that search can miss a lower one. The values in HSE06-D3(BJ), rev-vdW-DF2 and RPBE are such single points on r²SCAN+rVV10's structures, and not those methods' own minima or saddles. RPBE has no dispersion term, so can put a state that dispersion binds, as it does a large adsorbed molecule, far too high. Short launches in RPBE start each run, seed its spins, and print the charges of r²SCAN+rVV10's orbitals, which they then hold still. Their energies and forces, of which VASP can warn, aren't used.", "search": "Paths were searched with the potential PET-MAD (PET-MAD-S 1.6, learned from r²SCAN without spin), with D3(BJ) added. From 12 choices of reacting atoms it relaxed 160 poses with the bonds half made, tried to climb from 32 of them to saddles, and drove the bonds from 20 other starts, and found 17 paths, repeats included. The choices were of these sorts: towards a Si atom bonded to one C and three N, with the Zn brought to an N atom bonded to three Si; towards a Si atom bonded to one C and three N, with the Zn brought to an N atom bonded to two Si; towards a Si atom bonded to one C and three N; towards a Si atom bonded to three N, with the Zn brought to an N atom bonded to three Si; towards a Si atom bonded to three N, with the Zn brought to an N atom bonded to two Si; towards a Si atom bonded to three N. A second learned potential made 107 further searches for saddles. 3 of the lowest paths were then tried in DFT. The record gives one that runs downhill from the gas if there is one, and otherwise the lowest, preferring those without side reactions. A lower path, or another reaction altogether, may exist."}, "known_errors": ["This sort of step hasn't been checked against measurements. Where 17 of our saddles' energies from the gas were set against experiments, mostly for small molecules on silicon and metals, r²SCAN+rVV10 was off by 0.38 eV on average (70% of their mean size), and too low in 16. On the same structures the error was 0.30 eV (55%) in rev-vdW-DF2, 0.28 eV (51%) in RPBE. These checks, and any counts of repeated searches, are from calculations in our DFT code, another code. On our DFT code's structures for 81 cases, VASP's barriers and energies differed from that code's by a mean 0.016 eV in r²SCAN+rVV10 (1.4% of their mean size), by 0.009 eV or less in HSE06-D3(BJ) and RPBE (under 1%), and by 0.031 eV in rev-vdW-DF2 (3%). In the 38 quickest of 64 cases that were repeated whole, r²SCAN+rVV10's values differed by a median 0.013 eV (1%). But three of those searches ended with another path or site, and had values up to fourfold, or 1.5 eV, apart.", "In 97 random steps of this kind, searched with one potential, a second search with twice the tries found a path more than 0.1 eV lower, or one with no barrier, in 16, where barriers averaged 0.9 eV. Three slower ones hadn't ended, and neither search can find a mechanism that wasn't among its routes.", "In our DFT code, a finer k-mesh moved barriers and reaction energies by under 0.01 eV on average (under 1%), and by 0.17 eV at most.", "Energies are electronic ones, extrapolated to no smearing, with no zero-point, thermal or entropy terms and no spin–orbit coupling. They hold for this slab and coverage, and the slab's size wasn't varied for this case."], "reacting_bonds": {"site_and_mechanism": "towards a Si atom bonded to one C and three N, with the Zn brought to an N atom bonded to three Si (as the search began, since a pair that it drew together doesn't meet on the path)", "bonds_to_break": ["Zn124–C133"], "pairs_that_the_search_drew_together": ["Zn124–N78"], "bonds_free_to_break_or_stay": ["N78–Si65", "N78–Si93"]}, "outcome": "No saddle was found, and the barrier is unknown. The path that ran downhill began 0.88 eV above the surface before the step, and the way there wasn't calculated.", "values": [{"quantity": "barrier", "definition": "No saddle was found, in r²SCAN+rVV10. The other methods didn't test that.", "eV": null}, {"quantity": "reaction energy", "definition": "The energy of the path's end less that of the surface before the step. It's negative where the step releases energy. The product is the minimum in which this path ends, and may not be the lowest.", "eV": null, "withheld_because": ["In the surface before the step the Et has already passed to a Si atom, so this isn't the equation's energy."]}, {"quantity": "reaction energy to the lowest product found", "definition": "The same equation's energy, to the lowest product of a separate search over sites and conformers, which a learned potential proposed and DFT relaxed. No path to that product was calculated. Its route or site, before it relaxed: towards a Si atom bonded to one C and three N, with the Zn brought to an N atom bonded to two Si. In it Si93 is bonded to N103, N78, N96 and C133; N103 is bonded to Si67, Si93 and Zn124; Zn124 is bonded to N103, N101 and N99; C133 is bonded to H138, H137, C132 and Si93.", "eV": null, "withheld_because": ["In the surface before the step the Et has already passed to a Si atom, so this isn't the equation's energy."]}], "notes": ["HSE06-D3(BJ)'s exact exchange is on VASP's coarser grid (PRECFOCK = Fast). "], "states": {"about": "All of these are r²SCAN+rVV10's, unless a key names another method. An atom's number is its place in the cell, and a bonded neighbour is any atom within about 1.3 times the sum of the covalent radii, which at a saddle can be a mere contact. Energies count from the surface before the step, with any arriving gas far away. A slab's gap and edges are those of the whole thin slab at its k-points, surface states and underside included, so they aren't the material's own. The dipole is the whole cell's, and is positive where its positive end is on top. Bader's charges are from VASP's smooth valence density, in basins that critic2 found, and in tests lay up to 0.23 e from those of our DFT code (about 6% of Si's, and 10% of H's). ", "in_order": [{"state": "the surface before the step", "is": "a minimum", "energy_eV": 0.0, "lengths_Å": {"Zn124–C133": 2.54, "Zn124–N78": 2.93, "N78–Si65": 1.71, "N78–Si93": 1.8}, "bonded_neighbours_Å": {"Si65": "N59 1.71, N78 1.71, N101 1.72, N74 1.78, Zn124 2.51", "N78": "Si65 1.71, Si51 1.74, Si93 1.80", "Si93": "N103 1.63, N78 1.80, N96 1.84, C133 1.91", "Zn124": "H137 1.90, N98 2.09, N101 2.11, N74 2.15, Si65 2.51", "C133": "H138 1.09, H137 1.13, C132 1.54, Si93 1.91"}, "bader_charges_e": {"Si65": 3.08, "N78": -2.32, "Si93": 2.97, "Zn124": 1.19, "C133": -0.62}, "gap_eV": {"r²SCAN+rVV10": 1.81, "HSE06-D3(BJ)": 2.67}, "band_edges_from_the_vacuum_eV": {"r²SCAN+rVV10": {"highest_filled": -5.16, "lowest_empty": -3.35}, "HSE06-D3(BJ)": {"highest_filled": -5.67, "lowest_empty": -3.0}}, "dipole_e_Å": -0.59}, {"state": "the path's start", "is": "no minimum, but the point from which DFT's free relaxation began, as the potential's search placed it", "energy_eV": 0.88, "lengths_Å": {"Zn124–C133": 2.52, "Zn124–N78": 2.93, "N78–Si65": 1.7, "N78–Si93": 1.82}}, {"state": "the path's end", "is": "a minimum", "energy_eV": -0.01, "lengths_Å": {"Zn124–C133": 2.55, "Zn124–N78": 2.94, "N78–Si65": 1.71, "N78–Si93": 1.8}, "bonded_neighbours_Å": {"Si65": "N78 1.71, N59 1.71, N101 1.72, N74 1.78, Zn124 2.51", "N78": "Si65 1.71, Si51 1.74, Si93 1.80", "Si93": "N103 1.63, N78 1.80, N96 1.84, C133 1.91", "Zn124": "H137 1.91, N98 2.09, N101 2.11, N74 2.14, Si65 2.51", "C133": "H138 1.09, H137 1.13, C132 1.54, Si93 1.91"}, "bader_charges_e": {"Si65": 3.08, "N78": -2.32, "Si93": 2.97, "Zn124": 1.18, "C133": -0.62}, "gap_eV": {"r²SCAN+rVV10": 1.78, "HSE06-D3(BJ)": 2.63}, "dipole_e_Å": -0.59}]}, "structures": {"about": "Positions in Å of the reacting groups and the atoms that hold them, with the vacuum along +z. The slab is periodic in its plane, so two bonded atoms may be printed a cell apart. The minima and saddles are r²SCAN+rVV10's.", "the path's start": "Si51 7.74 9.01 10.13; N59 4.62 10.02 10.07; Si65 5.13 9.22 11.49; N74 4.41 7.60 11.64; N78 6.81 8.99 11.58; Si93 7.79 9.18 13.10; N96 8.79 7.66 13.23; N98 6.28 6.34 13.04; N101 4.61 9.89 12.99; N103 8.74 10.52 13.02; Zn124 5.04 7.92 13.65; C132 7.96 9.16 15.89; C133 6.88 9.23 14.78; H137 6.13 8.44 15.11; H138 6.34 10.18 14.84", "the path's end": "Si51 7.76 9.01 10.11; N59 4.63 10.03 10.08; Si65 5.13 9.22 11.50; N74 4.40 7.60 11.62; N78 6.83 8.99 11.58; Si93 7.78 9.20 13.10; N96 8.77 7.66 13.24; N98 6.27 6.34 13.05; N101 4.62 9.89 13.00; N103 8.74 10.51 13.03; Zn124 5.03 7.91 13.64; C132 7.98 9.13 15.88; C133 6.89 9.23 14.79; H137 6.13 8.46 15.10; H138 6.37 10.18 14.85"}, "run_times": ["search for the lowest product with the learned potential PET-MAD and D3(BJ), 2 runs (138 atoms): 496 to 761 s each on 16 vCPUs (AMD EPYC, Intel Xeon).", "first guesses at the step's saddles with the learned potential PET-MAD and D3(BJ), 2 runs (138 atoms): 530 to 657 s each on 16 vCPUs (AMD EPYC, Intel Xeon).", "relaxations with a learned potential, and not DFT, 2 runs (138 atoms): 16 to 55 s each on one shared H100.", "checks of the proposed structures with the learned potential PET-MAD and D3(BJ), 2 runs (138 atoms): 29 to 40 s each on 8 vCPUs (AMD EPYC, Intel Xeon).", "r²SCAN+rVV10 relaxation in VASP, with the learned potential PET-MAD choosing the steps, 10 runs (123 to 138 atoms): 289 to 957 s each on 32 vCPUs (AMD EPYC, Intel Xeon).", "r²SCAN+rVV10 single point in VASP, after a rough start in RPBE, 12 runs (123 to 138 atoms): 292 to 521 s each on 32 vCPUs (AMD EPYC, Intel Xeon).", "r²SCAN+rVV10 relaxation of a molecule in VASP, with the learned potential PET-MAD choosing the steps, 3 runs (15 atoms): 373 to 7,446 s each on 8 vCPUs (AMD EPYC).", "r²SCAN+rVV10 single point of a molecule in VASP, after a rough start in RPBE (15 atoms): 295 s on 8 vCPUs (AMD EPYC).", "search for the step's paths with the learned potential PET-MAD and D3(BJ) (138 atoms): 5,344 s on 16 vCPUs (AMD EPYC).", "searches for saddles and their ends with a learned potential, and not DFT, 2 runs (138 atoms): 60 to 62 s each on one shared H100.", "r²SCAN+rVV10 search for saddles and their ends in VASP, with the learned potential PET-MAD choosing the steps (138 atoms): 26,509 s on 32 vCPUs (AMD EPYC).", "rev-vdW-DF2 single point in VASP, after a rough start in RPBE, 3 runs (138 atoms): 268 to 394 s each on 16 vCPUs (AMD EPYC).", "RPBE single point in VASP, after a rough start in RPBE, 3 runs (138 atoms): 232 to 465 s each on 16 vCPUs (AMD EPYC).", "HSE06-D3(BJ) single point in VASP, after a rough start in RPBE, 3 runs (138 atoms): 402 to 702 s each on 32 vCPUs (AMD EPYC, Intel Xeon).", "r²SCAN+rVV10 force constants by finite differences in VASP, 2 runs (138 atoms): 8,987 to 13,435 s each on 32 vCPUs (AMD EPYC)."]}